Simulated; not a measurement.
{"formula": "CdGaSbS", "space_group": "R3m", "property": "point defect", "of": {"defect": "Mg on Ga's site"}, "method": {"name": "r²SCAN+rVV10 supercell at one k-point, searched from several starting structures in PBEsol, corrected for its size, and set against HSE06's band edges", "program": "VASP 6.6.1, with our DFT code for the band edges and the permittivity, and pydefect 0.10.1 for the correction", "known_error": "Twenty-four acceptors' levels were 0.26 eV from measured ones on average, and mostly too deep; formation energies were 0.5 eV off for Schottky and Frenkel pairs, nearly all in halides, and a like calculation of neutral oxygen vacancies was 0.8 eV off."}, "notes": ["Charges from +1 to −1 were calculated, in a supercell of 48 atoms whose images lie 11.2 Å apart. There, at one mean-value k-point, away from Γ, VASP relaxed eight defect structures with PBEsol, and then, with r²SCAN+rVV10, the best at each charge that the defect held. A relaxation stops, often at its first step in the second functional, once it is predicted to gain under 4 meV more in the first or 8 meV in the second, and that gain is counted. One that runs out of steps may have up to 50 meV left. The size correction (after Kumagai and Oba) uses a static permittivity of 11.7 to 12.4 by axis.", "Only the nearest neighbours are listed, so longer bonds may be left out.", "The remaining notes are on the crystal's structure and ground state.", "Without spin–orbit coupling, a narrow gap in r²SCAN+rVV10 of a compound of Sb, Te, Hg or Tl can be too wide as well as too narrow.", "With spin–orbit coupling a gap in r²SCAN+rVV10 is usually too narrow, so it needn't be nearer the real one than the gap without."], "structure": {"cell": {"a": 4.239, "c": 20.65}, "sites": [["Cd", "3a", 0, 0, 0], ["Ga", "3a", 0, 0, 0.489], ["Sb", "3a", 0, 0, 0.8655], ["S", "3a", 0, 0, 0.3762]], "relaxed_in": "r²SCAN+rVV10", "starting_structure": "a calculated one, made by putting other elements into a structure from the Materials Project or the Crystallography Open Database and relaxing it with the learned potential PET-OMat"}, "values": {"host_band_gap_eV": 0.91, "stable_charges": [0, -1], "transition_levels": [{"charges": "0/-1", "above_valence_band_eV": 0.03, "below_conduction_band_eV": 0.88, "kind": "shallow acceptor"}], "formation_energy_with_fermi_level_at_valence_band_top_eV": {"0": 1.99, "-1": 2.02}, "formation_energy_with_fermi_level_in_mid_gap_eV": 1.57, "growth_for_these_energies": {"favours_the_defect": "most", "chemical_potentials_from_elements_at_0_K_eV": {"Mg": -1.83, "Ga": -0.25}, "in_equilibrium_with": ["the phases into which the crystal would decompose, in its place", "solid CdS from the Materials Project", "solid GaSb from the Materials Project", "solid CdSb from the Materials Project", "solid MgS from the Materials Project"]}}, "ground_state": {"method": "r²SCAN+rVV10", "program": "our DFT code", "energy_above_hull_meV_per_atom": 14, "magnetic_order": "none"}, "repeats": [{"of": "the study of a defect", "report": ["With r²SCAN+rVV10, our DFT code recomputed the charge states that are stable or nearly so, on VASP's structures, with its own PAW files and elemental energies. The conditions of growth, the permittivity and HSE06's shift of the band edges weren't recomputed. Our DFT code's orbitals weren't examined, so VASP's runs decide which states count, and which of them move with a band edge. VASP's values are in brackets. Counting from the valence-band top, it has (0/−1) shallow, about 0.029 eV from the valence-band top by a hydrogen-like model (shallow, about 0.029 eV from the valence-band top by a hydrogen-like model). The defect's formation energy in mid-gap is 1.58 eV (1.57 eV). A shallow level comes from our DFT code's own mass, but the search for a deeper state wasn't repeated.", "VASP finds no donor level, and the states that our DFT code repeated give none. A shallow level is a hydrogen-like estimate from our DFT code's own mass, and the search for a deeper state wasn't repeated."], "run_times": {"this_calculation": ["Our DFT code, r²SCAN+rVV10 single point, 2 runs (48 atoms, 1 k-point): 37 s (charged cell) and 41 s on 4 vCPUs (Intel Xeon).", "pydefect, finite-size charge corrections: 2 s on 4 vCPUs (AMD EPYC).", "Our DFT code, r²SCAN+rVV10 single point with band energies, 2 runs (4 atoms, 196 k-points): 9 s (bands at 4 k-points) and 11 s (bands at 26 k-points) on 4 vCPUs (Intel Xeon).", "Together these used 6.7 vCPU-minutes."]}}], "notes_on_the_results": {"notes": ["Aligned by the mean electrostatic potential, HSE06's valence-band top lies 0.17 eV below r²SCAN+rVV10's, and its conduction-band bottom 0.24 eV above r²SCAN+rVV10's, whose gap is 0.50 eV with the supercell's settings. These values leave out spin–orbit coupling, which narrows the ground state's gap by 0.20 eV. Unless it is said below, a deep level stays put while those edges move, so its depth changes by that edge's shift.", "The level (0/−1) is shallow: no deeper state of its hole was found by a search that began in PBEsol, and a hydrogen-like model with a calculated band mass of 0.32 free-electron masses binds it by roughly 0.029 eV.", "At a charge of −1, it has 1 S at 2.35 Å and 3 Sb at 2.71 Å, where Ga had 1 S at 2.33 Å and 3 Sb at 2.60 Å, and lies 0.3 Å off the site.", "These energies put the crystal 14 meV per atom above its competing phases of other formulas, which is within the functional's error, so it is taken as level with them, which narrows the chemical potentials' range or fixes them."]}, "run_times": {"this_property": ["Our DFT code, r²SCAN single point, 2 runs (4 atoms): 6 s (108 k-points) and 8 s (392 k-points) on 4 vCPUs (AMD EPYC).", "Our DFT code, r²SCAN single point with band energies, 4 runs (4 atoms): from 5 s (196 k-points, bands at 4 k-points) to 13 s (242 k-points, bands at 150 k-points) on 4 vCPUs (AMD EPYC), summing to 32 s.", "Our DFT code, HSE06 single point with band energies (4 atoms, 196 k-points, bands at 1 k-point): 36 s on 16 vCPUs (AMD EPYC).", "Our DFT code, r²SCAN DFPT Γ-point phonons, permittivity and Born charges with their ground state (4 atoms, 392 k-points, further k-points of its own for the field's response): 1.7 min on 4 vCPUs (AMD EPYC).", "pydefect, finite-size charge corrections, 7 runs: 1 to 2 s each on 4 vCPUs (AMD EPYC), summing to 10 s.", "Its runs, timed or not, include those on the perfect crystal, and any on an element, but not those behind its hull of competing phases."]}}